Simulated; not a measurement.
{"formula": "Sr6GaN5", "space_group": "P6_3/mcm", "property": "electronic permittivity and Born charges", "method": {"name": "HSE06 perturbation theory, with the ions held, on the structure from r²SCAN", "program": "dft", "known_error": "In our tests of HSE06 on 19 crystals without moments, the electronic permittivity was typically 2% from the measured one, and at worst 35% too low."}, "notes": ["The indices and the reflectance, at normal incidence, hold well below the gap and above the vibrations, and the polarisability is by Clausius and Mossotti's relation. A single permittivity is a mean over directions, and the single index and the reflectance follow from the mean electronic permittivity. The principal indices are listed lowest first, and the birefringence is their spread.", "Tensors have x along a and y in the plane of a and b, and a Born tensor is that of the atom at its site's listed position, with a row for each direction of the field. An element's sites are numbered in the structure's order.", "The structure's stability wasn't tested in HSE06."], "caution": "Some of these results are doubtful; see the notes after them.", "values": {"electronic_permittivity": 4.92, "refractive_index": 2.22, "principal_refractive_indices": [2.142, 2.254, 2.254], "birefringence": 0.112, "reflectance_below_the_gap": 0.143, "electronic_polarisability_Å3_per_formula_unit": 33.8, "electronic_permittivity_tensor": [[5.08, 0, 0], [0, 5.08, 0], [0, 0, 4.59]], "born_charges_e": [{"site": "Sr", "mean": 2.09, "tensor": [[1.79, 0, -0.08], [0, 2.23, 0], [-0.27, 0, 2.25]]}, {"site": "Ga", "mean": 1.62, "tensor": [[2.67, 0, 0], [0, 2.67, 0], [0, 0, -0.48]]}, {"site": "N1", "mean": -2.97, "tensor": [[-2.82, 0, 0], [0, -2.82, 0], [0, 0, -3.25]]}, {"site": "N2", "mean": -2.74, "tensor": [[-3.41, 0, 0], [0, -2.65, 0], [0, 0, -2.18]]}]}, "structure": {"cell": {"a": 6.671, "c": 12.989}, "sites": [["Sr", "12k", 0.4077, 0, 0.1241], ["Ga", "2a", 0, 0, 0.25], ["N", "4d", "1/3", "2/3", 0], ["N", "6g", 0.7161, 0, 0.25]], "relaxed_in": "r²SCAN", "starting_structure": "a measured one from the Crystallography Open Database"}, "ground_state": {"method": "r²SCAN", "program": "dft", "energy_above_hull_meV_per_atom": 0, "magnetic_order": "none"}, "notes_on_the_results": {"notes": ["Where the gap without exact exchange is narrow or closed, as it is here, HSE06's electronic permittivity can be far off.", "The remaining notes are on the crystal's structure and ground state.", "At its size, the gap in r²SCAN is typically 20 to 40% too narrow, by our tests, and can be under half the real one."]}, "run_times": {"this_property": ["HSE06 single point (24 atoms, 32 k-points): 40 s on 16 vCPUs (AMD EPYC).", "HSE06 DFPT permittivity and Born charges with their ground state (24 atoms, 32 k-points, 144-point k-mesh for the field's response in a reduced basis, 4-point k-mesh for the exact exchange in that response): 43 min on 32 vCPUs (AMD EPYC).", "Together these used 23 vCPU-hours."]}}